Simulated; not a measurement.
{"formula": "HgCd3Te4", "space_group": "P-43m", "property": "point defect", "of": {"defect": "Gd on Hg's site"}, "method": {"name": "r²SCAN+rVV10 supercell at one k-point, searched from several starting structures in PBEsol, corrected for its size, and set against HSE06's band edges, with the 4f electrons of Gd held in the core, as many as Gd³⁺ has, but put in the valence for a final correction to the energy", "program": "VASP 6.6.1, with our DFT code for the band edges and the permittivity, and pydefect 0.10.1 for the correction", "known_error": "This sort of defect wasn't checked systematically, but donors' levels deeper than 0.1 eV were 0.4 eV from measured ones on average, and anion vacancies' 0.6 eV; any level at which the 4f shell of Gd gains or loses an electron is missing, and so is any charge that needs one; formation energies were 0.5 eV off for Schottky and Frenkel pairs, nearly all in halides, and a like calculation of neutral oxygen vacancies was 0.8 eV off. The correction for Gd's 4f electrons hasn't been checked against measurement."}, "notes": ["Charges from +1 to −1 were calculated, in a supercell of 48 atoms whose images lie 11.3 Å apart. There, at one mean-value k-point, away from Γ, VASP relaxed seven defect structures with PBEsol, and then, with r²SCAN+rVV10, the best at each charge that the defect held. A relaxation stops, often at its first step in the second functional, once it is predicted to gain under 4 meV more in the first or 8 meV in the second, and that gain is counted. One that runs out of steps may have up to 50 meV left. The size correction (after Kumagai and Oba) uses a static permittivity of 13.2.", "Only the nearest neighbours are listed, so longer bonds may be left out.", "The remaining notes are on the crystal's structure and ground state.", "The ground state's two gaps alone don't show whether spin–orbit coupling has inverted the bands.", "Without spin–orbit coupling, a narrow gap in r²SCAN+rVV10 of a compound of Sb, Te, Hg or Tl can be too wide as well as too narrow.", "With spin–orbit coupling a gap in r²SCAN+rVV10 is usually too narrow, unless the bands are inverted, so it needn't be nearer the real one than the gap without."], "caution": "Some of these results are doubtful; see the notes after them.", "values": {"host_band_gap_eV": 1.12, "stable_charges": [1, 0], "further_charges_may_be_stable": true, "transition_levels": [{"charges": "+1/0", "above_valence_band_eV": 1.11, "below_conduction_band_eV": 0.01, "kind": "shallow donor"}], "formation_energy_with_fermi_level_at_valence_band_top_eV": {"+1": 0.63, "0": 1.74}, "formation_energy_with_fermi_level_in_mid_gap_eV": 1.19, "growth_for_these_energies": {"favours_the_defect": "most", "chemical_potentials_from_elements_at_0_K_eV": {"Gd": -3.64, "Hg": 0.0}, "in_equilibrium_with": ["elemental Hg", "solid CdTe from the Materials Project", "solid Gd₂Te₃ from the Materials Project"]}}, "structure": {"cell": {"a": 6.519}, "sites": [["Hg", "1a", 0, 0, 0], ["Cd", "3c", 0, 0.5, 0.5], ["Te", "4e", 0.2506, 0.2506, 0.2506]], "relaxed_in": "r²SCAN+rVV10", "starting_structure": "an ordered model of a disordered alloy, made by putting other elements into a structure from the Materials Project or the Crystallography Open Database and relaxing it with the learned potential PET-OMat"}, "ground_state": {"method": "r²SCAN+rVV10", "program": "our DFT code", "energy_above_hull_meV_per_atom": 4, "magnetic_order": "none"}, "notes_on_the_results": {"notes": ["Aligned by the mean electrostatic potential, HSE06's valence-band top lies 0.21 eV below r²SCAN+rVV10's, and its conduction-band bottom 0.21 eV above r²SCAN+rVV10's, whose gap is 0.70 eV with the supercell's settings. These values leave out spin–orbit coupling, which narrows the ground state's gap by 0.26 eV. Unless it is said below, a deep level stays put while those edges move, so its depth changes by that edge's shift.", "The level (+1/0) is shallow: no deeper state of its electron was found by a search that began in PBEsol, and a hydrogen-like model with a calculated band mass of 0.085 free-electron masses binds it by under 0.01 eV.", "At a charge of +1, it has 4 Te at 2.96 Å, where Hg had 4 Te at 2.83 Å.", "These energies put the crystal 4 meV per atom above its competing phases of other formulas, which is within the functional's error, so it is taken as level with them, which narrows the chemical potentials' range or fixes them.", "The 4f electrons of Gd are held in the core, so any band edge, level or trapping that they would bring is left out. But the competing phases have those electrons in the valence. So VASP repeated the finished supercell that way at a charge of +1, with the atoms held and seven more unpaired electrons, and likewise the ferromagnetic metal. That moved the formation energy by +0.18 eV at +1, which the energies here include. The change at +1 is taken to hold at a charge of 0 too, where Gd's own state is much the same. At a charge of −1 each of the search's usual starting structures that settled in PBEsol left the extra electrons in its conduction band, which lies too low, or just below it, in an orbital that reaches far from the defect. In the perfect supercell, the best of nine other k-points puts the lowest empty level 0.12 eV higher than the usual one does. So three distorted starting structures were relaxed again at that k-point, whose total energies can't be set against the usual one's. None gave a settled structure with those electrons localised below the usual k-point's conduction band. A DX centre isn't ruled out.", "Another form of this crystal is 1 meV per atom lower, so this one may be unstable to a distortion that this supercell can't hold."]}, "run_times": {"this_property": ["Our DFT code, r²SCAN single point, 2 runs (8 atoms): 6 s (32 k-points) and 10 s (128 k-points) on 4 vCPUs (AMD EPYC).", "Our DFT code, r²SCAN single point with band energies, 3 runs (8 atoms, 5×5×5 k-mesh): from 9 s (bands at 2 k-points) to 16 s (bands at 36 k-points) on 4 vCPUs (AMD EPYC), summing to 35 s.", "Our DFT code, HSE06 single point (8 atoms, 54 k-points): 28 s on 16 vCPUs (AMD EPYC).", "Our DFT code, r²SCAN DFPT Γ-point phonons, permittivity and Born charges with their ground state (8 atoms, 128 k-points, 128-point k-mesh for the density and further k-points of its own for the field's response): 70 s on 16 vCPUs (AMD EPYC).", "pydefect, finite-size charge corrections, 7 runs: 2 to 3 s each on 4 vCPUs (AMD EPYC), summing to 17 s.", "Its runs, timed or not, include those on the perfect crystal, and any on an element, but not those behind its hull of competing phases."]}}